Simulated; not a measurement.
{"formula": "Ho3Ni6Si2", "space_group": "Im-3m", "property": "optical response and colour of a metal", "method": {"name": "r²SCAN", "program": "our DFT code", "known_error": "In our tests on 21 metals, its reflectance near 633 nm missed the measured one by 4 percentage points in the median, but by 19 to 28 in copper, TiN and AuAl₂, and in an earlier test by 38 in VN."}, "notes": ["The spectrum is that of independent particles, without local fields or spin–orbit coupling. The free electrons' damping isn't calculated, but taken as 0.1 eV. The transitions between bands are smeared by 0.1 eV, and their lifetimes, which would smooth peaks and dips, are left out.", "A reflectance is a flat surface's at normal incidence, and the colour is that of its mirror reflection in daylight. They and ε are means over polarisations. The film is free-standing and has that mean ε, and the sunlight is AM1.5G. The sphere is far smaller than the wavelength, and a value for a range is a mean over photon energy.", "The 4f electrons of Ho are held in the core, so every transition from or to them is missing.", "The lowest plasmon is taken as the first energy at which ε₁ rises through zero with an ε₂ under 2, or under 5 if that zero is sharp. The strongest peak of energy loss can lie far higher. Over 8 eV ε₁ often grazes zero, so the plasmon can be many eV wide, and another zero could have counted. Its energy hasn't been tested against measurement.", "The remaining notes are on the crystal's structure and ground state.", "Ho is calculated as trivalent, with its 4f electrons held in the core, so their moment and levels are left out. Its PAW file is pslibrary's, regenerated with an added f projector that was set by agreement with VASP."], "structure": {"cell": {"a": 8.674}, "sites": [["Ho", "12e", 0.2873, 0, 0], ["Ni", "24h", 0, 0.3302, 0.3302], ["Si", "8c", 0.25, 0.25, 0.25]], "relaxed_in": "r²SCAN", "starting_structure": "a calculated one from the Materials Project"}, "values": {"unscreened_plasma_energy_of_free_electrons_eV": 1.52, "lowest_plasmon_eV": 15.77, "interband_onset_eV": null, "reflectance_percent": {"450 nm": 48, "550 nm": 67, "633 nm": 68, "650 nm": 69}, "permittivity_at_633_nm": {"ε1": -13, "ε2": 28}, "interband_ε2": {"0.5 eV": 87, "0.75 eV": 61, "1 eV": 28, "1.25 eV": 22, "1.5 eV": 35, "2 eV": 27, "3 eV": 11, "5 eV": 7.7}, "plasmonic_quality_−ε1/ε2_at_633_nm": 0.44, "colour_CIELAB": {"L*": 85, "a*": -5, "b*": 15, "C*": 16}, "sunlight_absorbed_by_an_opaque_piece_percent": 40, "daylight_through_a_10_nm_film_percent": 21, "absorption_of_a_small_sphere_in_water_um2_per_um3": {"400 to 700 nm": 18, "700 to 1350 nm": 3.6}, "mean_interband_ε2_from_800_to_2500_nm": 43}, "ground_state": {"method": "r²SCAN", "program": "our DFT code", "energy_above_hull_meV_per_atom": 0, "magnetic_order_without_4f_moments": "none"}, "notes_on_the_results": {"notes": ["The mean ε₁ first rises through zero at 1.03 eV, but with an ε₂ of 27 that is too damped to count as a plasmon. The lowest zero that is sharp, or has little loss, is the plasmon at 15.77 eV.", "Up to 8 eV, the mean ε₂ of the transitions between bands has local peaks of 50 at 1.7 eV, 12 at 3.2 eV and 7.7 at 5.0 eV. It is already over 1 at 0.3 eV, the lowest energy that is looked at, so no onset is given. A clear window, in which it stays under 1 just above the plasmon, is looked for only where the plasmon lies under 5 eV.", "Between 0.5 and 5 eV, a small sphere of it in water absorbs with its most prominent peak at 4.57 eV, where its cross-section for each volume is 71 μm² per μm³ and ε is −1.4 + 6.2i. The sphere's plasmon needs ε₁ near −3.5 and a small ε₂."]}, "run_times": {"this_property": ["Our DFT code, r²SCAN single point with independent-particle optics (22 atoms, 6×6×6 k-mesh, 340 bands, k·p interpolation between the k-points): 3.9 min on 4 vCPUs (AMD EPYC)."]}}